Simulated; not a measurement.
{"formula": "Ca2Ni3Al9", "space_group": "C2/c", "property": "relaxed structure and formation energy", "method": {"name": "r²SCAN", "program": "dft", "known_error": "On alloys and other crystals with few anions or none in our tests, it missed measured formation enthalpies by 0.05 eV per atom and volumes by 1.5% on average. Its competing phases and elements may have used any of our builds. Put on one zero, their energies agreed within 0.13 meV per atom in nine of ten, but about one magnetic run in fifty ended in another state."}, "notes": ["A learned potential took the relaxation's first steps, and DFT finished it. No distortion of lower symmetry was looked for, except any that an order of spins or orbitals brings, so the crystal may be unstable against one.", "The hull is built from a list of measured and predicted phases of these elements, in the same method. Most of those were relaxed by a learned potential and then loosely by DFT, which in a few left the potential's cell as it was.", "In our tests the cohesive energies of 22 transition metals missed by 0.4 eV per atom on average, and a compound carries its elements' errors in proportion.", "The states at the Fermi level are averaged over about 0.1 eV.", "A label such as Ni1 counts that element's sites, in the structure's order.", "The formation energy is relative to fcc Ca, ferromagnetic fcc Ni and fcc Al."], "structure": {"cell": {"a": 12.883, "b": 7.39, "c": 10.252, "beta": 114.85}, "sites": [["Ca", "8f", 0.1691, 0.0836, 0.2494], ["Ni", "4c", 0.25, 0.25, 0], ["Ni", "8f", 0.0851, 0.2451, 0.5007], ["Al", "4e", 0, 0.3689, 0.25], ["Al", "8f", 0.06, 0.0811, 0.9285], ["Al", "8f", 0.0991, 0.4147, 0.0462], ["Al", "8f", 0.1047, 0.3152, 0.7473], ["Al", "8f", 0.2269, 0.4167, 0.4317]], "relaxed_in": "r²SCAN", "before_relaxation": {"source": "a calculated one from the Alexandria database", "space_group": "C2/c", "cell": {"a": 12.96, "b": 7.437, "c": 10.34, "beta": 114.78}, "sites": [["Ca", "8f", 0.1687, 0.0835, 0.2495], ["Ni", "4c", 0.25, 0.25, 0], ["Ni", "8f", 0.0848, 0.2458, 0.5007], ["Al", "4e", 0, 0.3694, 0.25], ["Al", "8f", 0.06, 0.0813, 0.9288], ["Al", "8f", 0.1003, 0.4148, 0.0495], ["Al", "8f", 0.1049, 0.3143, 0.7478], ["Al", "8f", 0.2269, 0.4165, 0.4311]]}}, "values": {"formation_energy_eV_per_atom": -0.497, "energy_above_hull_meV_per_atom": 3, "cohesive_energy_eV_per_atom": 4.1, "band_gap_eV": 0.0, "states_at_fermi_level_per_eV_per_atom": 0.19, "unenhanced_sommerfeld_coefficient_mJ_per_K2_per_mol_of_atoms": 0.44, "density_g_per_cm3": 3.74, "volume_Å3_per_atom": 15.82, "magnetic_order": "none", "dimensions_of_bonding": 3, "is_polar": false, "nearest_neighbours_Å": {"Ni–Al": 2.49, "Ca–Al": 2.97}, "neighbours": {"Ca": "11 Al at 2.97 to 3.10 Å and 6 Ni at 3.35 to 3.42 Å", "Ni1": "8 Al at 2.50 to 2.57 Å", "Ni2": "8 Al at 2.49 to 2.57 Å and 4 Ca at 3.35 to 3.42 Å", "Al1": "2 Ni at 2.51 Å, 6 Al (2 at 2.70, 2 at 2.75 and 2 at 2.89 Å) and 2 Ca at 3.03 Å", "Al2 and Al5": "3 Ni at 2.50 to 2.57 Å, 5 Al at 2.70 to 2.81 Å and 3 Ca at 2.97 to 3.00 Å", "Al3": "3 Ni (1 at 2.50, 1 at 2.54 and 1 at 2.55 Å), 8 Al at 2.64 to 3.19 Å and 2 Ca at 3.09 and 3.10 Å", "Al4": "2 Ni at 2.49 and 2.52 Å, 8 Al at 2.70 to 3.18 Å and 2 Ca at 3.00 and 3.06 Å [distorted icosahedron]"}, "lowest_mixture_of_other_formulas": [{"formula": "Ni2Al3", "space_group": "P-3m1", "share_of_atoms": 0.476, "formation_energy_eV_per_atom": -0.64, "structure_is_from": "the Materials Project"}, {"formula": "CaAl2", "space_group": "Fd-3m", "share_of_atoms": 0.393, "formation_energy_eV_per_atom": -0.363, "structure_is_from": "the Materials Project"}, {"formula": "CaNi2Al8", "space_group": "Pbam", "share_of_atoms": 0.131, "formation_energy_eV_per_atom": -0.405, "structure_is_from": "the Materials Project"}], "energy_above_that_mixture_meV_per_atom": 3}, "notes_on_the_results": {"notes": ["Another structure of this formula, one built by analogy with a form of Ca₂Pt₃Al₉, in space group Cmcm, lies 1 meV per atom below the crystal, which counts as a tie, and has nearly the same volume.", "No lower state came from starting with parallel spins."]}, "run_times": {"relaxation_and_ground_state": ["The learned potential PET-OMat, first guess at the structure, which DFT may not use (28 atoms): 9 s on 4 vCPUs (AMD EPYC).", "r²SCAN single point, 5 runs (28 atoms): from 8 s (75 k-points, light settings) to 17 s (192 k-points) on 16 vCPUs (AMD EPYC), summing to 60 s.", "r²SCAN relaxation (28 atoms, 100 k-points, 5 steps): 20 s on 16 vCPUs (AMD EPYC).", "r²SCAN single point with band energies (28 atoms, 108 k-points, bands at 168 k-points): 35 s on 16 vCPUs (AMD EPYC).", "Together these used 31 vCPU-minutes."]}}